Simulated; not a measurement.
{"material": "amorphous Al₄₃Si₃₄Y₂₃ oxide", "nominal_atomic_percent": {"Al": 16.1, "O": 62.55, "Si": 12.73, "Y": 8.61}, "how_its_cells_were_made": "The learned potential PET-MAD-S 1.6 cooled 6 melts of about 101 atoms (starting temperature 3500 to 4100 K) at 78 to 90 K/ps, with its pressure corrected to DFT's, to 45% of their starting temperature, and then to 300 K in a few ps. VASP, in r²SCAN+rVV10 without spin, then relaxed each glass's atoms and volume at 0 K. Springs kept the hot anions from pairing. So fast a quench leaves more disorder than a real glass has, and the composition may really crystallise or unmix.", "cell": "Number 3 of 6. One cell's values scatter about the glass's.", "atoms_in_the_cell": {"Al": 15, "O": 60, "Si": 12, "Y": 9}, "structure": {"method": "A learned potential's quench, last relaxed in r²SCAN+rVV10 by our DFT code.", "cubic_cell_side_angstrom": 10.643, "positions_angstrom": {"Al": [[9.05, 2.93, 9.0], [5.96, 3.25, 3.51], [2.29, 2.72, 1.37], [0.04, 0.85, 8.07], [2.08, 0.52, 6.39], [2.53, 3.04, 7.68], [8.02, 8.56, 3.96], [0.2, 3.58, 6.18], [0.88, 4.55, 9.96], [9.81, 5.85, 7.86], [2.69, 3.56, 4.43], [6.3, 5.95, 3.89], [7.15, 9.74, 7.39], [6.99, 2.03, 0.65], [4.41, 5.98, 6.13]], "O": [[1.84, 2.89, 5.97], [9.75, 1.36, 9.44], [7.67, 6.91, 3.49], [8.9, 8.98, 2.53], [9.7, 3.72, 4.82], [8.19, 6.12, 7.31], [0.88, 5.94, 0.37], [6.31, 7.72, 1.07], [10.43, 7.33, 8.54], [1.09, 7.82, 1.97], [5.59, 5.66, 7.39], [0.36, 9.8, 8.73], [9.49, 8.62, 0.03], [4.38, 2.76, 4.3], [2.87, 1.35, 0.41], [0.78, 8.25, 6.11], [3.33, 6.52, 1.47], [6.6, 9.59, 4.22], [2.46, 2.28, 3.07], [9.0, 9.08, 5.35], [3.28, 7.23, 6.64], [0.48, 9.6, 3.86], [1.3, 4.5, 3.8], [8.55, 3.03, 0.22], [4.45, 10.03, 0.2], [9.9, 2.5, 7.19], [5.19, 5.11, 2.75], [6.98, 1.83, 4.22], [0.3, 0.14, 6.28], [0.32, 5.28, 6.62], [9.64, 4.43, 2.23], [4.38, 0.53, 2.59], [6.61, 7.18, 9.23], [5.39, 5.39, 0.09], [9.94, 1.78, 2.19], [0.69, 3.27, 0.6], [1.8, 1.41, 7.99], [2.36, 7.97, 10.14], [3.27, 4.95, 5.36], [8.07, 5.84, 0.37], [7.6, 0.4, 0.81], [2.12, 4.25, 8.81], [10.28, 6.32, 3.85], [9.99, 4.51, 9.06], [4.21, 2.67, 7.8], [5.88, 10.17, 8.5], [2.2, 10.04, 1.9], [7.53, 3.29, 8.12], [8.44, 9.3, 8.44], [6.72, 4.39, 4.68], [3.4, 3.99, 1.01], [5.22, 6.88, 4.88], [5.78, 2.01, 10.02], [4.91, 0.48, 5.08], [7.3, 0.5, 6.3], [2.59, 0.45, 4.75], [3.15, 9.98, 7.19], [6.47, 8.19, 6.81], [2.76, 8.25, 3.97], [6.34, 2.93, 1.91]], "Si": [[1.7, 8.97, 3.0], [6.52, 0.43, 4.86], [6.78, 6.81, 7.63], [3.52, 0.12, 1.27], [6.66, 6.5, 0.11], [10.33, 4.73, 3.68], [1.98, 7.08, 0.75], [3.75, 1.23, 3.93], [4.32, 5.24, 1.38], [9.79, 3.07, 1.31], [9.8, 8.74, 9.1], [10.56, 9.41, 5.4]], "Y": [[1.98, 8.27, 8.08], [1.61, 6.5, 5.07], [7.87, 2.94, 5.98], [5.6, 3.83, 8.96], [4.37, 8.88, 5.41], [4.2, 0.72, 8.98], [9.34, 6.96, 1.74], [9.62, 10.51, 1.28], [6.57, 9.44, 10.46]]}}, "density": {"method": "The volume that VASP's r²SCAN+rVV10 gave after the learned potential's quench.", "known_error": "It was 4% from the measured density (root mean square) in 45 oxide glasses and dense films.", "g_per_cm3": 3.45}, "thermal_conductivity": {"method": "Calculated by the harmonic theory of Allen and Feldman, in r²SCAN+rVV10 without spin, by our plane-wave PAW DFT code. That relaxed the cell's atoms again at its volume, to 0.003 eV/Å, and found its force constants by perturbation theory, at 500 eV and Γ. They were interpolated to 4×4×4 wavevectors, with the long-ranged forces of the Born charges. A mode's diffusivity sums its couplings to the others by the heat flux, and we gave that sum's delta function a Gaussian's standard deviation of 1.5 meV, which is four spacings of the lower half of the modes. The modes have Bose–Einstein statistics, and the structure is frozen at every temperature. Anharmonicity, the long free paths of sound waves, any electrons' heat and a film's interfaces are left out.", "known_error": "It usually reads low, and it failed its check on films. For about 55 bulk oxide glasses at room temperature, it gave a median 0.8 of the measured value, and 0.65 to 1.1 for eight in ten. About a quarter of those were measured as diffusivities, which we multiplied by our own heat capacities. For 19 oxide and nitride films the median was 0.8 too, but that range was 0.5 to 1.6, and it predicted the changes between one laboratory's films no better than assuming none. In–Zn and In–Ga–Zn oxides read 0.45 to 0.75, and no oxide of Hf or Zr could be checked. Other temperatures are nearly unchecked, and the cold values can be much lower still, as Si₃N₄'s was at 100 K.", "at_300_k_w_per_m_k": 0.908, "along_x_y_and_z_at_300_k_w_per_m_k": [0.837, 0.999, 0.887], "by_temperature_w_per_m_k": {"100 K": 0.424, "150 K": 0.608, "200 K": 0.741, "250 K": 0.837, "300 K": 0.908, "400 K": 1.0, "500 K": 1.06, "600 K": 1.09}}, "dielectric_response": {"method": "Perturbation theory in r²SCAN+rVV10 by our DFT code, on a shifted 2×2×2 mesh, with the ions' part from the harmonic modes at Γ. One soft mode can dominate that part in a cell.", "known_error": "These weren't themselves checked against measurements. In 356 oxide cells both constants were a median 2% above those of a method in VASP, whose static constant erred by about 25% against measured oxides. That one was 1.6 to 1.8 times too high for five of nine films with much La or Zr, and only 0.4 to 0.6 of the four highest measured constants, those of Nb₂O₅, SrTa₂O₆, LaLuO₃ and a bismuth borate.", "electronic_dielectric_constant": 2.86, "static_dielectric_constant": 9.21, "mean_born_charges_e": {"Al": 2.75, "O": -1.86, "Si": 3.21, "Y": 3.58}}, "run_times": ["r²SCAN+rVV10 relaxation, perturbation theory with a field and Allen–Feldman sums in our DFT code (96 atoms): 399 s on 16 vCPUs (AMD EPYC)."]}